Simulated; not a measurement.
{"formula": "Zr3AuAl3Ge2", "space_group": "P-62m", "property": "relaxed structure and formation energy", "method": {"name": "r²SCAN", "program": "our DFT code", "known_error": "On alloys and other crystals with few anions or none in our tests, it missed measured formation enthalpies by 0.05 eV per atom and volumes by 1.5% on average. Its competing phases and elements may have used any of our builds. Put on one zero, their energies agreed within 0.13 meV per atom in nine of ten, but about one magnetic run in fifty ended in another state."}, "notes": ["A learned potential took the relaxation's first steps, and DFT finished it. No distortion of lower symmetry was looked for, except any that an order of spins or orbitals brings, so the crystal may be unstable against one.", "The values with spin–orbit coupling rest on a further run, with no atom moved. All the others leave it out. In our tests on six compounds, our DFT code and VASP differed by 0.01 eV per atom on average in the coupling's effect on the formation energy.", "The hull is built from a list of measured and predicted phases of these elements, in the same method. Most of those were relaxed by a learned potential and then loosely by DFT, which in a few left the potential's cell as it was.", "In our tests the cohesive energies of 22 transition metals missed by 0.4 eV per atom on average, and a compound carries its elements' errors in proportion.", "The states at the Fermi level are averaged over about 0.1 eV.", "The formation energy is relative to ω-Zr (lower in r²SCAN than its usual form), fcc Au, fcc Al and diamond Ge.", "Our list of phases has no other structure of this formula, so none was compared."], "values": {"formation_energy_eV_per_atom": -0.633, "energy_above_hull_meV_per_atom": 92, "cohesive_energy_eV_per_atom": 4.97, "band_gap_eV": 0.0, "states_at_fermi_level_per_eV_per_atom": 0.41, "unenhanced_sommerfeld_coefficient_mJ_per_K2_per_mol_of_atoms": 0.95, "density_g_per_cm3": 7.2, "volume_Å3_per_atom": 17.85, "magnetic_order": "none", "formation_energy_with_spin_orbit_eV_per_atom": -0.645, "band_gap_with_spin_orbit_eV": 0.0, "states_at_fermi_level_with_spin_orbit_per_eV_per_atom": 0.38, "dimensions_of_bonding": 3, "is_polar": false, "nearest_neighbours_Å": {"Au–Al": 2.61, "Al–Ge": 2.63, "Zr–Au": 2.78}, "neighbours": {"Zr": "1 Au at 2.78 Å, 4 Ge at 2.86 Å, 6 Al (2 at 3.07 and 4 at 3.11 Å) and 4 Zr at 3.66 Å", "Au": "6 Al at 2.61 Å and 3 Zr at 2.78 Å", "Al": "2 Au at 2.61 Å, 2 Ge at 2.63 Å, 2 Al at 3.05 Å and 6 Zr (2 at 3.07 and 4 at 3.11 Å)", "Ge": "3 Al at 2.63 Å and 6 Zr at 2.86 Å"}, "shortest_distances_of_other_pairs_Å": {"Au–Au": 3.86, "Ge–Ge": 3.86}, "lowest_mixture_of_other_formulas": [{"formula": "Zr5Ge4", "space_group": "P4_12_12", "share_of_atoms": 0.333, "formation_energy_eV_per_atom": -0.921, "structure_is_from": "the Materials Project"}, {"formula": "Zr2AuAl5", "space_group": "Cmmm", "share_of_atoms": 0.296, "formation_energy_eV_per_atom": -0.61, "structure_is_from": "our own calculations"}, {"formula": "AuAl2", "space_group": "Fm-3m", "share_of_atoms": 0.222, "formation_energy_eV_per_atom": -0.483, "structure_is_from": "the Materials Project"}, {"formula": "ZrGe", "space_group": "Pnma", "share_of_atoms": 0.148, "formation_energy_eV_per_atom": -0.875, "structure_is_from": "the Materials Project"}], "energy_above_that_mixture_meV_per_atom": 92}, "structure": {"cell": {"a": 6.932, "c": 3.86}, "sites": [["Zr", "3f", 0.4013, 0, 0], ["Au", "1a", 0, 0, 0], ["Al", "3g", 0.7459, 0, 0.5], ["Ge", "2d", "1/3", "2/3", 0.5]], "relaxed_in": "r²SCAN", "before_relaxation": {"source": "a calculated one from the Alexandria database", "space_group": "P-62m", "cell": {"a": 6.983, "c": 3.865}, "sites": [["Zr", "3f", 0.4033, 0, 0], ["Au", "1a", 0, 0, 0], ["Al", "3g", 0.7445, 0, 0.5], ["Ge", "2d", "1/3", "2/3", 0.5]]}}, "notes_on_the_results": {"notes": ["No lower state came from starting with parallel or opposed spins. The first, coarse run had moments, which died in the relaxation."]}, "run_times": {"relaxation_and_ground_state": ["The learned potential PET-MAD, first guess at the structure, which DFT may not use (9 atoms): 10 s on 4 vCPUs (AMD EPYC).", "Our DFT code, r²SCAN single point, 11 runs: from 9 s (9 atoms, 225 k-points, light settings) to 62 s (18 atoms, 5×5×5 k-mesh, spin-polarised, light settings) on 4 vCPUs (Intel Xeon), summing to 4.8 min.", "Our DFT code, r²SCAN single point, 3 runs (18 atoms, spin-polarised, light settings): from 11 s (180 k-points) to 28 s (162 k-points) on 16 vCPUs, summing to 50 s.", "Our DFT code, r²SCAN relaxation, 2 runs (9 atoms, 360 k-points, spin-polarised, 5 steps): 10 to 11 s each on 16 vCPUs (AMD EPYC).", "Our DFT code, r²SCAN single point with band energies (9 atoms, 360 k-points, bands at 144 k-points): 5 s on 16 vCPUs (AMD EPYC).", "Our DFT code, r²SCAN single point with density of states (9 atoms, 200 k-points, 1,600-point k-mesh for the density of states): 19 s on 4 vCPUs (Intel Xeon).", "Our DFT code, r²SCAN+SOC single point with density of states (9 atoms, 200 k-points, 1,600-point k-mesh for the density of states): 29 s on 16 vCPUs (Intel Xeon).", "Together these used 49 vCPU-minutes."]}}